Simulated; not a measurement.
{"formula": "Ba2Eu3Si7", "space_group": "P-62m", "property": "orbital make-up of the electronic states", "method": {"name": "r²SCAN, with Löwdin's projections of the states", "program": "our DFT code", "known_error": "In our tests on 61 crystals, our DFT code and VASP agreed within 0.05 eV on a centre and 1 point on a share nine times in ten, but another choice of orbitals often changes a share by 10 to 60% of itself, and typically moves a centre by 0.1 eV, or by 0.3 for an early metal's d and 0.7 for a metal's p."}, "notes": ["Our DFT code projects the states on free atoms' orbitals, made orthogonal by Löwdin's method, and our own script averages over energy, so counts and shares are approximate.", "A shell's centre is the mean energy of the middle 80% of its filled states, over all its element's atoms, and its marks are the means around their 10% and 90% points. Its count includes its share of the bonds, so a formally empty shell has one too.", "Energies are from the Fermi level, and states are counted down to −12 eV, or −17 for Ba 5p, Eu 5d and Si 3p. A shell may have gaps between its marks, so its centre is a mean and needn't be a level. Weight in a distant band can pull a mark far out, and the centre too.", "Densities of states are of both spins, and are converged to about 5%, except beside narrow peaks and in dips. Those at the Fermi level are averaged over about 0.1 eV, so beside a steep edge they take in its tail.", "The rest of the states lies in shells that aren't named, such as most elements' outer s, or in no orbital, as between the atoms. Most metals' empty p shells aren't projected on, so their neighbours' counts and shares take in part of that weight.", "The empty d shell of Ba is projected on for the shares, and not for the counts.", "The d shells of Ba and Eu are wide enough to take in part of the neighbours' states, so their weight in the filled states and at the Fermi level can be too high.", "These states are calculated without spin–orbit coupling, which would split Ba 5p and Eu 4f.", "The remaining notes are on the crystal's structure and ground state.", "r²SCAN puts Eu's filled 4f levels too high, which narrows the gap of a compound of divalent Eu or closes it, and its volume can be 5% too small.", "r²SCAN can choose the wrong magnetic order in a metal."], "values": {"filled_shells": {"Ba 5p": {"electrons_per_atom": 5.9, "centre_eV": -13.72, "lower_mark_eV": -13.9, "upper_mark_eV": -13.0}, "Eu 5d": {"electrons_per_atom": 1.9, "centre_eV": -2.93, "lower_mark_eV": -9.3, "upper_mark_eV": -0.4}, "Eu 4f": {"electrons_per_atom": 6.8, "centre_eV": -0.41, "lower_mark_eV": -0.6, "upper_mark_eV": -0.3}, "Si 3p": {"electrons_per_atom": 3.0, "centre_eV": -3.01, "lower_mark_eV": -7.5, "upper_mark_eV": -0.8}}, "states_at_the_fermi_level_per_eV_per_atom": 0.43, "mean_states_per_eV_per_atom_in_ranges_from_the_fermi_level": {"−1.5 to 0 eV": 1.53, "−0.3 to 0 eV": 1.22, "0 to 0.3 eV": 0.42, "0 to 1.5 eV": 0.46}, "shares_at_the_fermi_level_percent": {"Eu 4f": 28, "Eu 5d": 26, "Si 3p": 18, "Ba 5d": 15, "the rest": 14}, "states_at_the_fermi_level_per_eV_per_atom_of_its_element": {"Ba 5d": 0.39, "Eu 5d": 0.45, "Eu 4f": 0.48, "Si 3p": 0.13}}, "structure": {"cell": {"a": 9.246, "c": 4.113}, "sites": [["Ba", "2c", "1/3", "2/3", 0], ["Eu", "3g", 0.2529, 0, 0.5], ["Si", "1a", 0, 0, 0], ["Si", "3f", 0.7426, 0, 0], ["Si", "3g", 0.6015, 0, 0.5]], "relaxed_in": "r²SCAN", "starting_structure": "a calculated one from the Materials Project"}, "ground_state": {"method": "r²SCAN", "program": "our DFT code", "energy_above_hull_meV_per_atom": 0, "magnetic_order": "antiferromagnetic"}, "notes_on_the_results": {"notes": ["Within 1.5 eV of the Fermi level the density of states, per eV and atom and averaged over about 0.1 eV, is highest (5.57) at −0.40 eV. It stays above half of that from −0.58 to −0.23 eV. Within 1.5 eV of the Fermi level it is lowest (0.29) at −1.25 eV."]}, "run_times": {"this_property": ["Our DFT code, r²SCAN single point with density of states, 2 runs (24 atoms, 5×5×5 k-mesh, 8×8×8 k-mesh for the density of states, spin-polarised): 2.1 to 2.4 min each on 16 vCPUs (AMD EPYC).", "Of these, the runs added for the analysis of the shells (methods run: r²SCAN) used 39 vCPU-minutes.", "Of these, the runs added for the analysis of the Fermi level (methods run: r²SCAN) used 34 vCPU-minutes.", "A calculation may also rest on runs that weren't added for it."]}}